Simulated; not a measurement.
{"formula": "C11H15Cl2NO6", "space_group": "P-1", "property": "Bader charges", "method": {"name": "r²SCAN+rVV10, with Bader's analysis of the density", "program": "our DFT code", "known_error": "In our tests on over 100 crystals, our DFT code's and VASP's mean charges of an element differed by 0.01 e in the median, and by about 0.3 e at most, in perchlorates, where our DFT code's match a calculation with all the electrons."}, "notes": ["Sites are numbered by element in the order of the structure's list, and are given only where an element's atoms differ by 0.05 e or more.", "A Bader charge is not an oxidation state: in a salt it's usually smaller, and in an alloy it also counts how the atoms share the space.", "Our own script averages the atoms' charges, and gives any maximum of the density on a bond between two like atoms of a non-metal or metalloid to those atoms."], "caution": "The crystal's structure or ground state is in some doubt; see the notes after the results.", "structure": {"cell": {"a": 8.997, "b": 9.291, "c": 9.863, "alpha": 109.26, "beta": 106.96, "gamma": 110.44}, "sites": [["C", "2i", 0.0129, 0.1466, 0.2339], ["C", "2i", 0.205, 0.7593, 0.2309], ["C", "2i", 0.2617, 0.672, 0.302], ["C", "2i", 0.296, 0.5809, 0.7245], ["C", "2i", 0.2991, 0.6893, 0.8794], ["C", "2i", 0.3291, 0.9116, 0.2381], ["C", "2i", 0.3907, 0.3297, 0.1094], ["C", "2i", 0.4055, 0.2284, 0.9636], ["C", "2i", 0.4204, 0.1267, 0.609], ["C", "2i", 0.4567, 0.7275, 0.3859], ["C", "2i", 0.4694, 0.0263, 0.6741], ["H", "2i", 0.0149, 0.0232, 0.1947], ["H", "2i", 0.0532, 0.8447, 0.8727], ["H", "2i", 0.0596, 0.848, 0.6943], ["H", "2i", 0.1666, 0.6329, 0.8712], ["H", "2i", 0.2013, 0.4653, 0.3326], ["H", "2i", 0.2126, 0.5855, 0.6225], ["H", "2i", 0.2685, 0.2783, 0.4063], ["H", "2i", 0.2501, 0.4452, 0.6995], ["H", "2i", 0.2576, 0.2643, 0.098], ["H", "2i", 0.3425, 0.8242, 0.9002], ["H", "2i", 0.3202, 0.2256, 0.8572], ["H", "2i", 0.3624, 0.0925, 0.9397], ["H", "2i", 0.4255, 0.4623, 0.1289], ["H", "2i", 0.4864, 0.5787, 0.6447], ["H", "2i", 0.4768, 0.2206, 0.2477], ["O", "2i", 0.1479, 0.5347, 0.2975], ["O", "2i", 0.1915, 0.2911, 0.3233], ["O", "2i", 0.2866, 0.9964, 0.1774], ["O", "2i", 0.3653, 0.8929, 0.668], ["O", "2i", 0.4164, 0.6911, 0.0139], ["O", "2i", 0.4948, 0.6365, 0.4456], ["N", "2i", 0.4817, 0.6557, 0.7439], ["Cl", "2i", 0.0204, 0.3153, 0.8723], ["Cl", "2i", 0.1974, 0.0695, 0.524]], "relaxed_in": "r²SCAN+rVV10", "starting_structure": "a measured one from the Crystallography Open Database"}, "values": {"mean_charges_e": {"C": 0.52, "H": 0.2, "O": -1.19, "N": -1.11, "Cl": -0.24}, "charges_of_unlike_sites_e": {"C1": 0.44, "C2": 0.11, "C3": 0.71, "C4": 0.28, "C5": 0.49, "C6": 1.0, "C7": 0.27, "C8": 0.5, "C9": 0.04, "C10": 0.9, "C11": 0.98, "H1": 0.06, "H2": 0.05, "H3": 0.04, "H4": 0.1, "H5": 0.67, "H6": 0.09, "H7": 0.63, "H8": 0.06, "H9": 0.1, "H10": 0.03, "H11": 0.06, "H12": 0.04, "H13": 0.06, "H14": 0.5, "H15": 0.51, "O1": -1.22, "O2": -1.19, "O3": -1.18, "O4": -1.19, "O5": -1.11, "O6": -1.23}, "mean_basin_volumes_Å3": {"C": 7.6, "H": 5.1, "O": 15.2, "N": 9.9, "Cl": 27.9}}, "ground_state": {"method": "r²SCAN+rVV10", "program": "our DFT code", "energy_above_hull_meV_per_atom": 274, "magnetic_order": "none"}, "notes_on_the_results": {"notes": ["The remaining notes are on the crystal's structure and ground state.", "In our tests on crystals of molecules, so narrow a gap in r²SCAN+rVV10 was typically 25 to 40% narrower than HSE06's, which may itself be too narrow."]}, "run_times": {"this_property": ["Our DFT code, r²SCAN+rVV10 single point with Bader charges (70 atoms, 80 k-points): 49 s on 16 vCPUs (Intel Xeon)."]}}